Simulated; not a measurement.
{"material": "amorphous Ge₃₉Se₆₁", "family": "infrared chalcogenide glasses", "design": {"base": "Ge", "second": "Se", "second_percent": 61, "third": null, "third_percent": 0, "fourth": null, "fourth_percent": 0}, "nominal_atomic_percent": {"Ge": 39.0, "Se": 61.0}, "method": "A learned potential (a NEP) cooled 6 melts of about 100 atoms (starting temperature 1200 K) at 0.7 K/ps, under 0.3 GPa, and another, PET-MAD, annealed them. r²SCAN+rVV10 then relaxed each glass's atoms and volume at 0 K. The melts were cooled under a load, which was chosen to bring six trial glasses near their measured densities. So fast a quench leaves more disorder than a real glass has, and the composition may really crystallise or unmix. VASP then calculated the cells in r²SCAN+rVV10 at one k-point, without spin. A cell counts as relaxed if no force is over 0.15 eV/Å. A learned potential proposes how the ions follow a strain or a field, and directions in which it slides are pinned. That can leave one cell's modulus a fifth too high. The moduli are Voigt's averages, an upper bound. Neighbours are counted within 0.4 Å of the sum of their covalent radii but not across four-membered rings, and their means are over the atoms. The mean bond length averages each kind of bond's median. The formation energy is from the elements' crystals and molecules, whose runs had their own cutoff and k-meshes, with no correction. The electrons' responses are plain r²SCAN's. The spectrum is of independent electrons on a finer mesh, with the empty bands raised by HSE06's shift. Tauc's line is fitted where α is 100,000 to 400,000 per cm. The index is at 1550 nm, from that spectrum alone. The index leaves out the defects' absorption, below the Tauc gap or under 0.25 eV in r²SCAN. A nearly gapless cell's index can be a fifth from the others'.", "check_against_measurements": {"summary": "Against measurements on chalcogenide films and glasses, this method's mean error, and its root-mean-square error in a change, were: density 3% low and 4% (32 cases, and 1 with no value); Young's modulus 14% low and 20% (32 cases); index 7% high and 11% (18 cases); dielectric constant κ 4% high and 24% (8 cases, and 2 with no value); Tauc gap 22% low and 29% (27 cases). Over amorphous materials of all sorts, they were 1% high and 2% for 50 bond lengths, and 1% high and 13% for 53 coordination numbers. Between like materials the Tauc gap did no better than predicting no change. There were too few cases to judge dielectric constant κ. No formation energy or thermal conductivity was compared.", "properties": {"density": {"bar": "met", "least_change_taken_as_resolved": "10%"}, "Young's modulus": {"bar": "missed, with an error in a change of 20%, against a bar of 13% and 44% for predicting no change", "least_change_taken_as_resolved": "22%"}, "refractive index": {"bar": "missed, with an error in a change of 11%, against a bar of 3.5% and 22% for predicting no change", "least_change_taken_as_resolved": "13%"}, "mean bond length": {"bar": "missed, with an error in a change of 2.7% among films, against a bar of 2% and 22% for predicting no change", "least_change_taken_as_resolved": "4%"}, "mean coordination number": {"bar": "missed, with an error in a change of 13% (15% among films), against a bar of 10% and 69% for predicting no change", "least_change_taken_as_resolved": "17%"}}, "failed": {"Tauc gap, between like materials": "an error in a change of 29%, against a bar of 9% and 24% for predicting no change"}}, "remarks": ["Tauc's line is fitted to the cells' mean r²SCAN spectrum of independent electrons, raised by that much, where α is 100,000 to 400,000 cm⁻¹."], "density_g_per_cm3": {"mean": 4.451, "standard_error": 0.041, "cells": 6}, "youngs_modulus_gpa": {"mean": 20.97, "standard_error": 1.282, "cells": 6}, "refractive_index": {"mean": 2.813, "standard_error": 0.036, "cells": 4}, "static_dielectric_constant": {"mean": 12.905, "standard_error": 0.883, "cells": 4}, "tauc_gap_ev": {"mean": 1.307, "standard_error": 0.033, "cells": 4}, "mean_coordination": {"mean": 2.743, "standard_error": 0.006, "cells": 6}, "mean_bond_length_angstrom": {"mean": 2.404, "standard_error": 0.002, "cells": 6}, "formation_energy_ev_per_atom": {"mean": -0.185, "standard_error": 0.002, "cells": 6}, "reuss_lower_bound_on_youngs_modulus_gpa": 17.354, "neighbours": {"Ge": {"Ge": {"number": 0.214, "median_distance_angstrom": 2.541}, "Se": {"number": 3.41, "median_distance_angstrom": 2.4}}, "Se": {"Ge": {"number": 2.18, "median_distance_angstrom": 2.4}}}, "spectrum": {"note": "Near and below the gap it includes the defect states that so fast a quench leaves.", "photon_energy_ev": [0.3, 0.8, 1.3, 1.8, 2.3, 2.8, 3.3, 3.8, 4.3], "epsilon_2": [0.0, 0.134, 0.547, 1.624, 3.385, 5.031, 6.39, 7.377, 8.274]}, "notes_on_the_results": {"remarks": ["HSE06's highest filled and lowest empty levels at Γ, which may be a defect's, lie 1.26, 1.03, 1.25, 0.73 eV apart in the cells. It puts the six levels on each side of the gap 0.46 eV further apart, on average, than r²SCAN does.", "The cells' own indices are 2.813, 2.803, 2.905, 2.729, and those cells' mean density is 4.475 g/cm³."]}, "run_times": ["melt and quench on a learned NEP in LAMMPS, and an anneal on PET-MAD-S 1.6, 6 runs (100 atoms): 710 to 750 s each on 4 vCPUs (Intel Xeon).", "r²SCAN+rVV10 relaxation in VASP, 6 runs (100 atoms): 349 to 3,459 s each on 16 vCPUs (AMD EPYC, Intel Xeon).", "r²SCAN response to a field in VASP, 4 runs (100 atoms): 1,932 to 2,663 s each on 16 vCPUs (AMD EPYC).", "r²SCAN+rVV10 force constants in VASP, 4 runs (100 atoms): 472 to 861 s each on 16 vCPUs (AMD EPYC, Intel Xeon).", "r²SCAN+rVV10 elastic constants in VASP, 6 runs (100 atoms): 705 to 1,176 s each on 16 vCPUs (AMD EPYC, Intel Xeon).", "HSE06 levels in VASP, 4 runs (100 atoms): 139 to 193 s each on 16 vCPUs (AMD EPYC, Intel Xeon).", "r²SCAN optical spectrum in VASP, 4 runs (100 atoms): 333 to 849 s each on 16 vCPUs (AMD EPYC, Intel Xeon)."]}